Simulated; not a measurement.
{"formula": "Rh2Zn4GeSi", "space_group": "P-6m2", "property": "relaxed structure and formation energy", "method": {"name": "r²SCAN", "program": "dft", "known_error": "On alloys and other crystals with few anions or none in our tests, it missed measured formation enthalpies by 0.05 eV per atom and volumes by 1.5% on average. Its competing phases and elements may have used any of our builds. Put on one zero, their energies agreed within 0.13 meV per atom in nine of ten, but about one magnetic run in fifty ended in another state."}, "notes": ["A learned potential took the relaxation's first steps, and DFT finished it. No distortion of lower symmetry was looked for, except any that an order of spins or orbitals brings, so the crystal may be unstable against one.", "The hull is built from a list of measured and predicted phases of these elements, in the same method. Most of those were relaxed by a learned potential and then loosely by DFT, which in a few left the potential's cell as it was.", "In our tests the cohesive energies of 22 transition metals missed by 0.4 eV per atom on average, and a compound carries its elements' errors in proportion.", "The states at the Fermi level are averaged over about 0.1 eV.", "A label such as Rh1 counts that element's sites, in the structure's order.", "Our list of phases has no other structure of this formula, so none was compared."], "values": {"formation_energy_eV_per_atom": -0.376, "energy_above_hull_meV_per_atom": 40, "cohesive_energy_eV_per_atom": 3.54, "band_gap_eV": 0.0, "states_at_fermi_level_per_eV_per_atom": 0.17, "unenhanced_sommerfeld_coefficient_mJ_per_K2_per_mol_of_atoms": 0.41, "density_g_per_cm3": 7.97, "volume_Å3_per_atom": 14.8, "magnetic_order": "none", "dimensions_of_bonding": 3, "is_polar": false, "nearest_neighbours_Å": {"Rh–Ge": 2.36, "Rh–Si": 2.36, "Rh–Zn": 2.62, "Zn–Zn": 2.64}, "neighbours": {"Rh1": "3 Ge at 2.36 Å and 8 Zn (2 at 2.67 and 6 at 2.78 Å)", "Rh2": "3 Si at 2.36 Å and 8 Zn (2 at 2.62 and 6 at 2.76 Å)", "Zn1": "4 Zn (3 at 2.64 and 1 at 2.86 Å), 4 Rh (1 at 2.67 and 3 at 2.76 Å) and 3 Si at 2.76 Å", "Zn2": "4 Rh (1 at 2.62 and 3 at 2.78 Å), 4 Zn (3 at 2.64 and 1 at 2.96 Å) and 3 Ge at 2.78 Å", "Ge": "3 Rh at 2.36 Å and 6 Zn at 2.78 Å", "Si": "3 Rh at 2.36 Å and 6 Zn at 2.76 Å"}, "lowest_mixture_of_other_formulas": [{"formula": "Rh2Zn11", "space_group": "I-43m", "share_of_atoms": 0.325, "formation_energy_eV_per_atom": -0.275, "structure_is_from": "the Materials Project"}, {"formula": "RhZn3", "space_group": "I4/mmm", "share_of_atoms": 0.3, "formation_energy_eV_per_atom": -0.386, "structure_is_from": "Alexandria"}, {"formula": "RhSi", "space_group": "Pnma", "share_of_atoms": 0.25, "formation_energy_eV_per_atom": -0.846, "structure_is_from": "the Materials Project"}, {"formula": "Ge", "share_of_atoms": 0.125}], "energy_above_that_mixture_meV_per_atom": 40}, "structure": {"cell": {"a": 4.081, "c": 8.205}, "sites": [["Rh", "1a", 0, 0, 0], ["Rh", "1d", "1/3", "2/3", 0.5], ["Zn", "2g", 0, 0, 0.3258], ["Zn", "2h", "1/3", "2/3", 0.1802], ["Ge", "1e", "2/3", "1/3", 0], ["Si", "1f", "2/3", "1/3", 0.5]], "relaxed_in": "r²SCAN", "before_relaxation": {"source": "a calculated one from the Open Quantum Materials Database", "space_group": "P-6m2", "cell": {"a": 4.128, "c": 8.3}, "sites": [["Rh", "1a", 0, 0, 0], ["Rh", "1d", "1/3", "2/3", 0.5], ["Zn", "2g", 0, 0, 0.3251], ["Zn", "2h", "1/3", "2/3", 0.1805], ["Ge", "1e", "2/3", "1/3", 0], ["Si", "1f", "2/3", "1/3", 0.5]]}}, "notes_on_the_results": {"notes": ["The formation energy is relative to fcc Rh, hcp Zn, diamond Ge and diamond Si.", "No lower state came from starting with parallel spins."]}, "run_times": {"relaxation_and_ground_state": ["The learned potential PET-MAD, first guess at the structure, which DFT may not use (8 atoms): 15 s on 4 vCPUs (AMD EPYC).", "r²SCAN single point, 5 runs (8 atoms): from 8 s (405 k-points, light settings) to 15 s (864 k-points) on 4 vCPUs (AMD EPYC), summing to 59 s.", "r²SCAN relaxation (8 atoms, 405 k-points, 5 steps): 18 s on 4 vCPUs (AMD EPYC).", "r²SCAN single point with band energies (8 atoms, 500 k-points, bands at 158 k-points): 27 s on 4 vCPUs (AMD EPYC).", "Together these used 7.9 vCPU-minutes."]}}